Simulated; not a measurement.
{"material": "GaN with Ca on 8.33% of the cation sites and Hf on 8.33% of the cation sites, as a (0001) film at -2% biaxial strain", "series": ["GaN with 4 X on cation sites and 4 Hf on cation sites, in a cell of 48 formula units, as a film at -2% strain: the element X changes", "GaN with 4 Ca on cation sites and 4 X on cation sites, in a cell of 48 formula units, as a film at -2% strain: the element X changes", "GaN with 4 Ca on cation sites and 4 Hf on cation sites, in a cell of 48 formula units, as a film: the strain changes", "GaN with n Ca on cation sites and n Hf on cation sites, in a cell of 48 formula units, as a film at -2% strain: the number n changes"], "method": "Plane-wave PAW DFT in our DFT code, with static nuclei, in a neutral periodic cell of 48 formula units, Ga40Ca4Hf4N48. Structures were searched with the learned potential PET-MAD, which also proposed the steps, and relaxed on r²SCAN+rVV10's forces at the k-point (¼, ¼, ¼). Values in r²SCAN, PBEsol and LDA are each relaxed again in that functional, on its own lattice, and HSE06's are single points on the r²SCAN+rVV10 structures. Energies, gaps and charges are taken on four k-points that include Γ, after a search for lower electronic states, which also tries spin in the main method, and in the others if the gap is narrow. A gap is between the last filled and the first empty level there, a defect's included. The smooth cutoff is centred at 570 eV, or 510 eV in HSE06. The film is a bulk cell with no surfaces, whose plane is held at this strain from the same composition's stress-free wurtzite phase (positive is tensile). Its height is free. The cations are in one fixed quasi-random arrangement. Coordinations are Hoppe's effective ones, with their weighted bond lengths. The dopants' and vacancies' sites aren't searched again in the reversed state, so it can differ in energy. Uniform reversal is a climbing elastic band on which the columns of atoms along c are held in step. The atoms are otherwise free. A barrier is its top over the starting state. That top wasn't tested for a second unstable direction, so a lower way may lie beside it. The polarisation is half the charge that a reversal moves along c, by Berry phases. Those phases, and the images' and the reversed state's energies, are at (¼, ¼, ¼). The steepest slope is the field along c at which the band's own path would run downhill throughout. Nothing is relaxed in a field, so it only estimates the intrinsic coercive field. Real films switch by nuclei and moving walls, at lower fields. The free path holds no atoms, and its barrier depends on the cell's size. It was searched with PET-MAD, on which its way between the saddles rests. The other methods have only the saddle that is highest in the main one.", "known_errors": ["The checks against measurements give mean differences, for r²SCAN+rVV10 unless another method is named. Our marks were set beforehand. A value's is in brackets, and changes between compositions or stresses have to be within 50% of their size, with 80% going the right way.", "The polarisation, against the remanent one of AlScN, AlBN, AlYN, AlGdN, GaScN and ZnMgO films: 7% off on 15 values (mark 10%); the changes are 37% off; 6 of 6 go the right way. This met our marks.", "The steepest slope of a uniform reversal's energy against its polarisation, in stress-free cells, against alloy films' coercive fields: 4.0 times as large on 9 values (mark 50%). This missed our marks. In clamped AlScN it's 6 times. Films switch by nuclei and moving walls.", "That slope's relative changes, against those of coercive fields: the changes are 39% off; 12 of 14 go the right way. This met our marks.", "Barriers have no measured values. Other dopants weren't checked, nor the effects of vacancies.", "VASP's r²SCAN+rVV10 differs by 1% on 6 barriers (of 228 meV per formula unit on average).", "In undoped crystals, on 24 barriers (of 409 meV per formula unit on average), the differences from the RPA are 3% for r²SCAN+rVV10, 4% for r²SCAN, 8% for PBEsol, 4% for LDA and 2% for HSE06.", "The free path is searched twice, the second time harder, and the lower sound one is kept. ", "Our DFT code warns that the Berry phases' mesh is coarse, but 2×2×4 k-points changed 7 polarisations by 0.2% at most.", "Another quasi-random arrangement of the dopants changed 12 uniform barriers by 4% on average, and 19 meV per formula unit at most."], "starting_state": {"r²SCAN+rVV10": {"a_A": 3.197, "c_A": 5.3, "c_over_a": 1.658, "mean_u": 0.3752, "least_and_most_buckling_of_a_column_A": [0.38, 0.75], "volume_per_cation_site_A3": 23.46, "by_element": {"Ga": {"coordination": 3.9, "bond_A": 1.936, "bader_charge_e": 1.65}, "Ca": {"coordination": 4.0, "bond_A": 2.244, "bader_charge_e": 1.45}, "Hf": {"coordination": 4.1, "bond_A": 2.042, "bader_charge_e": 2.33}, "N": {"coordination": 3.8, "bond_A": 1.951, "bader_charge_e": -1.69}}, "mean_stress_in_the_plane_GPa": -7.5}, "gap_eV": {"r²SCAN+rVV10": 2.15, "HSE06": 3.03}}, "uniform_reversal": {"by the layered hexagonal structure": {"motion": "Each buckled layer flattens, and buckles the other way.", "barrier_meV_per_formula_unit": {"r²SCAN+rVV10": 545.0, "r²SCAN": 531.4, "PBEsol": 514.9, "LDA": 540.5, "HSE06": 542.7}, "polarisation_uC_per_cm2": {"r²SCAN+rVV10": 132.5, "r²SCAN": 131.8, "PBEsol": 132.2, "LDA": 135.0}, "steepest_slope_as_a_field_there_and_back_MV_per_cm": {"r²SCAN+rVV10": [43.2, 40.6], "r²SCAN": [43.3, 41.0], "PBEsol": [41.5, 38.4], "LDA": [44.9, 41.3]}, "reversed_state's_energy_meV_per_formula_unit": {"r²SCAN+rVV10": 14.5, "r²SCAN": 14.1, "PBEsol": 13.0, "LDA": 13.6}, "r²SCAN+rVV10": {"anions'_mean_travel_against_the_cations_A": 1.328, "effective_charge_of_an_anion_over_that_travel_e": -2.92, "images": {"charge_switched_uC_per_cm2": [0.0, 0.7, 5.2, 22.2, 49.6, 85.5, 131.4, 180.4, 219.8, 248.1, 261.2, 264.6, 265.1], "energy_meV_per_formula_unit": [0.0, 2.2, 20.1, 105.2, 277.6, 461.0, 545.1, 455.6, 260.0, 95.9, 33.3, 16.8, 14.5], "largest_force_left_eV_per_A": 0.03}}, "top": {"r²SCAN+rVV10": {"a_A": 3.197, "c_A": 5.314, "c_over_a": 1.662, "mean_u": 0.5013, "least_and_most_buckling_of_a_column_A": [-0.03, 0.0], "volume_per_cation_site_A3": 23.52, "by_element": {"Ga": {"coordination": 3.1, "bond_A": 1.84, "bader_charge_e": 1.66}, "Ca": {"coordination": 4.0, "bond_A": 2.189, "bader_charge_e": 1.4}, "Hf": {"coordination": 4.0, "bond_A": 2.022, "bader_charge_e": 2.36}, "N": {"coordination": 3.0, "bond_A": 1.861, "bader_charge_e": -1.7}}, "mean_stress_in_the_plane_GPa": -23.6}, "gap_eV": {"r²SCAN+rVV10": 1.94, "HSE06": 2.81}}}}, "lowest_free_path_found": {"search": "PET-MAD relaxed 10 paths, towards 1 reversed state. The one that was kept, by its r²SCAN+rVV10 top, began as the route by the layered hexagonal structure, taken by single columns. It has 20 high summits in PET-MAD, of which r²SCAN+rVV10 refined 1.", "barrier_meV_per_formula_unit": {"r²SCAN+rVV10": 110.2, "r²SCAN": 103.8, "PBEsol": 102.5, "LDA": 109.4, "HSE06": 102.0}, "r²SCAN+rVV10": {"barrier_eV_per_cell": 5.29, "barrier_over_the_lowest_uniform_one": 0.2, "columns_at_the_top": {"under a fifth of the way": 15, "on their way": 1, "over four fifths of the way": 8}}, "top": {"r²SCAN+rVV10": {"a_A": 3.197, "c_A": 5.404, "c_over_a": 1.69, "mean_u": 0.4546, "least_and_most_buckling_of_a_column_A": [-0.74, 0.79], "volume_per_cation_site_A3": 23.92, "by_element": {"Ga": {"coordination": 3.9, "bond_A": 1.929, "bader_charge_e": 1.66}, "Ca": {"coordination": 3.8, "bond_A": 2.232, "bader_charge_e": 1.44}, "Hf": {"coordination": 3.9, "bond_A": 2.025, "bader_charge_e": 2.32}, "N": {"coordination": 3.7, "bond_A": 1.943, "bader_charge_e": -1.69}}, "mean_stress_in_the_plane_GPa": -8.8}, "gap_eV": {"r²SCAN+rVV10": 1.75, "HSE06": 2.65}}}, "changes": {"from": "GaN with Ca on 8.33% of the cation sites and Hf on 8.33% of the cation sites, as a (0001) film at 0% biaxial strain", "the barrier to uniform reversal by the layered hexagonal structure, in meV per formula unit": {"r²SCAN+rVV10": 104.8, "r²SCAN": 94.1, "PBEsol": 99.7, "LDA": 107.4, "HSE06": 96.0, "methods_agree_on_the_sign": "yes"}, "the barrier on the lowest free path found, in meV per formula unit": {"r²SCAN+rVV10": 15.4, "r²SCAN": 14.2, "PBEsol": 14.8, "LDA": 15.6, "HSE06": 14.6, "methods_agree_on_the_sign": "yes"}, "the polarisation that reverses by the layered hexagonal structure, in μC/cm²": {"r²SCAN+rVV10": 8.9, "r²SCAN": 8.6, "PBEsol": 8.8, "LDA": 9.2, "methods_agree_on_the_sign": "yes"}}, "r²SCAN+rVV10_structure_at_the_top_by_the_layered_hexagonal_structure": {"cell_A": [[9.591, 0.0, 0.0], [0.0, 11.075, 0.0], [0.0, 0.0, 10.627]], "fractional_positions": {"Ga": "0.0061 0.0016 0.9631; 0.1724 0.2444 0.9797; 0.0022 0.1591 0.2051; 0.1662 0.4128 0.2197; 0.9884 0.0009 0.4848; 0.1547 0.2517 0.4654; 0.9972 0.1697 0.7381; 0.1559 0.4036 0.7049; 0.0071 0.4977 0.9802; 0.1683 0.7602 0.9346; 0.0107 0.6765 0.1942; 0.1619 0.9185 0.2632; 0.9900 0.5026 0.4572; 0.1631 0.7425 0.5051; 0.0004 0.6603 0.7453; 0.1601 0.9223 0.6871; 0.3271 0.9960 0.9747; 0.4944 0.2533 0.9327; 0.3312 0.1670 0.2310; 0.4914 0.4043 0.2171; 0.5107 0.2512 0.5082; 0.3274 0.1597 0.7192; 0.3248 0.4905 0.9444; 0.5037 0.7439 0.9478; 0.5002 0.9260 0.2567; 0.5081 0.7489 0.4743; 0.5083 0.9241 0.6941; 0.8368 0.2573 0.9733; 0.6593 0.1630 0.1816; 0.6766 0.0029 0.4686; 0.8298 0.2460 0.4599; 0.6743 0.1616 0.7541; 0.8389 0.4169 0.7208; 0.6683 0.5025 0.9485; 0.8392 0.7457 0.9685; 0.8375 0.9251 0.1854; 0.6773 0.5028 0.4835; 0.8405 0.7538 0.4716; 0.6863 0.6798 0.7092; 0.8398 0.9196 0.7583", "Ca": "0.3333 0.0129 0.4730; 0.5003 0.4200 0.7143; 0.3431 0.6669 0.7318; 0.6440 0.9925 0.9707", "Hf": "0.3345 0.6667 0.1853; 0.3284 0.4953 0.4661; 0.8307 0.4147 0.2118; 0.6692 0.6715 0.2225", "N": "0.9983 0.9992 0.2345; 0.1660 0.2460 0.1967; 0.9953 0.1661 0.4722; 0.1418 0.4119 0.4290; 0.9968 0.0071 0.7143; 0.1645 0.2466 0.7486; 0.9985 0.1675 0.9718; 0.1711 0.4122 0.9979; 0.0080 0.5106 0.2008; 0.1692 0.7593 0.2175; 0.9968 0.6624 0.4796; 0.1452 0.9058 0.4778; 0.0026 0.4944 0.7371; 0.1512 0.7601 0.7238; 0.0100 0.6633 0.9606; 0.1634 0.9183 0.9743; 0.3274 0.0037 0.2426; 0.4971 0.2434 0.2169; 0.3287 0.2060 0.4994; 0.5185 0.4179 0.4850; 0.3341 0.9922 0.7056; 0.5032 0.2282 0.7251; 0.3364 0.1601 0.9519; 0.4964 0.4218 0.9474; 0.3344 0.4932 0.2519; 0.4946 0.7577 0.2458; 0.3329 0.6756 0.4574; 0.5218 0.9123 0.4489; 0.3016 0.4918 0.6623; 0.5289 0.7601 0.6778; 0.3303 0.6575 0.9654; 0.4619 0.8885 0.0027; 0.6652 0.9980 0.2020; 0.8323 0.2374 0.2078; 0.6663 0.1659 0.4664; 0.8303 0.4134 0.4350; 0.6716 0.9975 0.7379; 0.8319 0.2543 0.7277; 0.6658 0.1878 0.9698; 0.8335 0.4237 0.9987; 0.6474 0.4949 0.2003; 0.8470 0.7583 0.1924; 0.6793 0.6636 0.4370; 0.8309 0.9136 0.4788; 0.6925 0.5182 0.7324; 0.8442 0.7545 0.7489; 0.6660 0.6662 0.9953; 0.8483 0.9117 0.9658"}}, "run_times": ["one route's r²SCAN+rVV10 relaxations and elastic bands in our DFT code, with starts and steps from PET-MAD (96 atoms): 992 s on 8 vCPUs (AMD EPYC 9755).", "a search for paths with PET-MAD, and its r²SCAN+rVV10 saddles in our DFT code, 2 runs (96 atoms): 2,935 to 7,109 s each on 16 vCPUs (AMD EPYC 9755).", "r²SCAN+rVV10 single points in our DFT code, with a search for lower electronic states and Bader charges (96 atoms): 758 s on 8 vCPUs (AMD EPYC 9755).", "the phases, bands and saddle relaxed again in r²SCAN, in our DFT code, with steps from PET-MAD (96 atoms): 1,054 s on 8 vCPUs (AMD EPYC 9755).", "r²SCAN single points in our DFT code, with a search for lower electronic states (96 atoms): 381 s on 8 vCPUs (AMD EPYC 9755).", "the phases, bands and saddle relaxed again in PBEsol, in our DFT code, with steps from PET-MAD (96 atoms): 625 s on 8 vCPUs (AMD EPYC 9755).", "PBEsol single points in our DFT code, with a search for lower electronic states (96 atoms): 103 s on 8 vCPUs (AMD EPYC 9755).", "the phases, bands and saddle relaxed again in LDA, in our DFT code, with steps from PET-MAD (96 atoms): 525 s on 8 vCPUs (AMD EPYC 9755).", "LDA single points in our DFT code, with a search for lower electronic states (96 atoms): 89 s on 8 vCPUs (AMD EPYC 9755).", "HSE06 single points in our DFT code, with a search for lower electronic states (96 atoms): 35 s on one H100.", "r²SCAN+rVV10 single points in our DFT code, with a search for lower electronic states and Berry phases (96 atoms): 628 s on 8 vCPUs (AMD EPYC 9755).", "r²SCAN single points in our DFT code, with a search for lower electronic states and Berry phases (96 atoms): 877 s on 8 vCPUs (AMD EPYC 9755).", "PBEsol single points in our DFT code, with a search for lower electronic states and Berry phases (96 atoms): 242 s on 8 vCPUs (AMD EPYC 9755).", "LDA single points in our DFT code, with a search for lower electronic states and Berry phases (96 atoms): 229 s on 8 vCPUs (AMD EPYC 9755)."]}